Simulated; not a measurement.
{"formula": "RbLuFeO3", "space_group": "Cmcm", "property": "refractive index and optical absorption", "method": {"name": "r²SCAN+U by independent particles, moved to HSE06's gap, without excitons, local fields, phonons or spin–orbit coupling", "program": "dft", "known_error": "We have no test on magnets, and in our tests on 54 other crystals with direct gaps over 1.2 eV, it missed the refractive index measured below the gap by 3% on average."}, "notes": ["In a magnet one shift for all transitions is crude, and those within an ion's own shell, which colour many such crystals, are missing.", "r²SCAN puts lutetium's filled 4f level too high, so it may form the valence top here or mix into it, where a real crystal's doesn't.", "The onsets share the error of HSE06's gap. In our tests on 44 magnetic insulators of 3d metals, HSE06 missed the measured gap, mostly an edge of absorption, by 0.7 eV on average, and was usually too wide.", "The remaining notes are on the crystal's structure and ground state.", "In our tests on oxides, the gap in r²SCAN with a U missed measured ones by 0.5 eV on average, and was about as often too wide as too narrow.", "r²SCAN+U can choose the wrong magnetic order, or give one to a crystal that really has none."], "caution": "The crystal's structure or ground state is in some doubt; see the notes after the results.", "structure": {"cell": {"a": 3.475, "b": 12.858, "c": 8.977}, "sites": [["Rb", "4c", 0, 0.2699, 0.25], ["Lu", "4a", 0, 0, 0], ["Fe", "4c", 0, 0.5385, 0.25], ["O", "4c", 0, 0.9567, 0.25], ["O", "8f", 0, 0.3952, 0.5539]], "relaxed_in": "r²SCAN+U (U = 2.5 eV on Fe)", "starting_structure": "a calculated one from the Open Quantum Materials Database"}, "values": {"refractive_index_at_long_wavelengths": 1.89, "electronic_permittivity": 3.58, "refractive_index_at_589_nm": 1.96, "refractive_index_at_589_nm_by_polarisation": {"along a": 2.02, "along b": 1.82, "along c": 2.02}, "birefringence_at_long_wavelengths": 0.165, "birefringence_at_589_nm": 0.206, "abbe_number": null, "onset_of_direct_absorption_at_1_per_μm_eV": 2.73, "onset_above_band_gap_eV": 0.3, "onset_of_direct_absorption_at_10_per_μm_eV": 3.93, "direct_absorption_at_589_nm_per_μm": 0, "efficiency_of_an_ideal_solar_cell_0.5_μm_thick_by_direct_absorption_percent": 7.0}, "ground_state": {"method": "r²SCAN+U", "program": "dft", "energy_above_hull_meV_per_atom": 198, "magnetic_order": "antiferromagnetic"}, "notes_on_the_results": {"notes": ["Every transition is moved up by 0.58 eV, which makes the least direct gap 2.43 eV, as in HSE06. That is also its band gap.", "The transition across r²SCAN+U's least direct gap is forbidden or nearly so: its Kane energy 2|p|²/m is under 0.01 eV. The first transition at that point whose mean Kane energy is 1 eV or more lies 1.72 eV higher.", "Direct absorption that is under 1 per μm, but can still matter in a thick piece, begins at the least direct gap of 2.43 eV.", "Some polarisation reaches 1 per μm at 2.71 eV, and at 3.55 eV all of them do, a spread of 0.85 eV. By axis, it is first reached at 2.71 eV along a, 3.55 eV along b and 2.94 eV along c.", "Up to 9 eV, the mean ε₂, smoothed by 0.1 eV, has 5 peaks, of which the lowest in energy and the most prominent are 0.66 at 3.2 eV, 2.2 at 5.9 eV, 2.9 at 6.6 eV and 3.3 at 8.1 eV.", "The mean index rises by 0.0728 from 656 to 486 nm, for an Abbe number of 13.2, which doesn't count, since the crystal absorbs at or near those wavelengths.", "Sunlight (AM1.5G) offers 7.2 mA/cm² above the band gap of 2.43 eV, of which a film 500 nm thick on a mirror, with no reflection at its front, absorbs 3.6. With only the radiative loss of a perfect absorber with that gap, a film's efficiency would be 7.0%.", "The remaining notes are on the crystal's structure and ground state.", "Started from a learned potential's guess instead, DFT relaxes the crystal into another form, with space group Cmcm and 17.17 Å³ per atom, which is 61 meV per atom lower, and which the energy above the hull doesn't count.", "The lowest calculated mixture of competing phases rests on the fitted energy of Fe, with which that metal's compounds are usually off by 0.1 eV for each of its atoms, and seldom by over 0.3. Alloys and other metal-rich compounds of Fe are left out in r²SCAN+U, and one of them might lower the mixture."]}, "run_times": {"this_property": ["HSE06 single point with band energies (24 atoms, 20 k-points, bands at 7 k-points, spin-polarised): 42 s on 16 vCPUs (AMD EPYC).", "r²SCAN+U single point with independent-particle optics (24 atoms, 108 k-points, 258 bands, k·p interpolation between the k-points, spin-polarised): 1.7 min on 16 vCPUs (AMD EPYC).", "r²SCAN+U single point with independent-particle optics (24 atoms, 108 k-points, 1 k-point for the optics, 77 empty bands, spin-polarised): 40 s on 16 vCPUs (AMD EPYC).", "Together these used 49 vCPU-minutes."]}}